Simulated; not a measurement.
{"formula": "Rh2IrSn4", "space_group": "C2/m", "property": "relaxed structure and formation energy", "method": {"name": "r²SCAN", "program": "dft", "known_error": "On alloys and other crystals with few anions or none in our tests, it missed measured formation enthalpies by 0.05 eV per atom and volumes by 1.5% on average. Its competing phases and elements may have used any of our builds. Put on one zero, their energies agreed within 0.13 meV per atom in nine of ten, but about one magnetic run in fifty ended in another state."}, "notes": ["A learned potential took the relaxation's first steps, and DFT finished it. No distortion of lower symmetry was looked for, except any that an order of spins or orbitals brings, so the crystal may be unstable against one.", "The values with spin–orbit coupling rest on a further run, with no atom moved. All the others leave it out.", "The hull is built from a list of measured and predicted phases of these elements, in the same method. Most of those were relaxed by a learned potential and then loosely by DFT, which in a few left the potential's cell as it was.", "In our tests the cohesive energies of 22 transition metals missed by 0.4 eV per atom on average, and a compound carries its elements' errors in proportion.", "The states at the Fermi level are averaged over about 0.1 eV.", "A label such as Sn1 counts that element's sites, in the structure's order.", "The formation energy is relative to fcc Rh, fcc Ir and grey Sn.", "Our list of phases has no other structure of this formula, so none was compared.", "r²SCAN puts grey tin, the reference for Sn, about 0.1 eV per atom too far below white tin, the metal (against the real difference in Mehl et al., arXiv:2010.07168). So a metal's formation energy can be about 0.1 eV too high for each Sn atom, as our fit to measured intermetallics also finds, with a wide scatter. That changes its energy above the hull only where elemental Sn is a competing phase."], "values": {"formation_energy_eV_per_atom": -0.359, "energy_above_hull_meV_per_atom": 48, "cohesive_energy_eV_per_atom": 4.79, "band_gap_eV": 0.0, "states_at_fermi_level_per_eV_per_atom": 0.4, "unenhanced_sommerfeld_coefficient_mJ_per_K2_per_mol_of_atoms": 0.94, "density_g_per_cm3": 9.84, "volume_Å3_per_atom": 21.05, "magnetic_order": "none", "formation_energy_with_spin_orbit_eV_per_atom": -0.35, "band_gap_with_spin_orbit_eV": 0.0, "states_at_fermi_level_with_spin_orbit_per_eV_per_atom": 0.4, "dimensions_of_bonding": 3, "is_polar": false, "nearest_neighbours_Å": {"Rh–Sn": 2.57, "Ir–Sn": 2.64}, "neighbours": {"Rh": "6 Sn at 2.57 to 2.75 Å, 1 Ir at 3.02 Å and 2 Rh at 3.12 Å", "Ir": "6 Sn (4 at 2.64 and 2 at 2.65 Å) and 2 Rh at 3.02 Å", "Sn1": "3 Rh (2 at 2.64 and 1 at 2.75 Å), 1 Ir at 2.65 Å and 2 Sn at 3.22 Å", "Sn2": "3 Rh (1 at 2.57 and 2 at 2.73 Å) and 2 Ir at 2.64 Å"}, "shortest_distances_of_other_pairs_Å": {"Ir–Ir": 3.89}, "lowest_mixture_of_other_formulas": [{"formula": "RhSn", "space_group": "Pnma", "share_of_atoms": 0.571, "formation_energy_eV_per_atom": -0.488, "structure_is_by_analogy": true}, {"formula": "IrSn2", "space_group": "Fm-3m", "share_of_atoms": 0.429, "formation_energy_eV_per_atom": -0.298, "structure_is_from": "the Materials Project"}], "energy_above_that_mixture_meV_per_atom": 48}, "structure": {"cell": {"a": 13.053, "b": 3.894, "c": 6.302, "beta": 113.06}, "sites": [["Rh", "4i", 0.2451, 0, 0.3024], ["Ir", "2a", 0, 0, 0], ["Sn", "4i", 0.1555, 0, 0.8281], ["Sn", "4i", 0.403, 0, 0.7069]], "relaxed_in": "r²SCAN", "before_relaxation": {"source": "a calculated one from the Alexandria database", "space_group": "C2/m", "cell": {"a": 13.069, "b": 3.977, "c": 6.216, "beta": 111.91}, "sites": [["Rh", "4i", 0.2422, 0, 0.3062], ["Ir", "2a", 0, 0, 0], ["Sn", "4i", 0.1578, 0, 0.8253], ["Sn", "4i", 0.4061, 0, 0.707]]}}, "notes_on_the_results": {"notes": ["The RhSn in the mixture lies 27 meV per atom below a measured form, which is in space group P2_13 (COD 1538742).", "No lower state came from starting with parallel or opposed spins."]}, "run_times": {"relaxation_and_ground_state": ["The learned potential PET-MAD, first guess at the structure, which DFT may not use (7 atoms): 16 s on 4 vCPUs (AMD EPYC).", "r²SCAN single point, 8 runs (7 atoms): from 14 s (240 k-points, light settings) to 29 s (225 k-points, spin-polarised, light settings) on 4 vCPUs, summing to 2.7 min.", "r²SCAN single point, 5 runs: from 11 s (7 atoms, 640 k-points) to 14 s (14 atoms, 120 k-points, spin-polarised, light settings) on 16 vCPUs (AMD EPYC), summing to 66 s.", "r²SCAN relaxation, 2 runs (7 atoms, 8 steps): 13 s (270 k-points) and 24 s (640 k-points) on 16 vCPUs (AMD EPYC).", "r²SCAN single point with band energies (7 atoms, 320 k-points, bands at 414 k-points): 13 s on 16 vCPUs (AMD EPYC).", "r²SCAN single point with density of states (7 atoms, 135 k-points, 1,080-point k-mesh for the density of states): 9 s on 16 vCPUs (AMD EPYC).", "r²SCAN+SOC single point with density of states (7 atoms, 135 k-points, 1,080-point k-mesh for the density of states): 34 s on 16 vCPUs (AMD EPYC).", "Together these used 54 vCPU-minutes."]}}